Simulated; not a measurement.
{"material": "amorphous SiO₂/largely crystalline HfO₂ with an oxide layer of 75% Nb and 25% Ta", "family": "dipole layers between amorphous silica and largely crystalline hafnia", "design": {"dopant": "Ta", "codopant": "Nb", "share": 75}, "added_cations_1e14_per_cm2": {"Nb": 5.44, "Ta": 1.81}, "method": "Learned potentials made this structure. NEP89 quenched the two films, and PET-MAD relaxed them, and then, with every mass set to 25 u, melted the middle of the stack at 5000 K, held it at 3200 K for 4.5 ps, cooled it to 1400 K in 9 ps and then to 100 K, and relaxed it. r²SCAN at 500 eV (PAW, Γ point, dipole correction) then relaxed it for up to 12 steps, towards 0.12 eV/Å. Atoms tagged 0 stayed where the potentials put them, and those tagged 2 moved as one body. The undoped stacks' and crystalline oxides' values were calculated beforehand in the DFT code, with the same PAW files. A threshold shift is the vacuum step of a blank, which is the same stack with a layer of HfO₂, less this stack's.", "check_against_measurements": "This method missed its check: for six elements, differences between mean shifts were 0.32 V off, where 0.25 was allowed and predicting no change gives 0.44. That supports a large change's direction, and not its size. The other quantities are unchecked. No measured shift was compared for Nb.", "limits": "There is no silicon channel, gate metal or fixed charge, and the layer was put at the interface by hand. The potentials have no explicit long-range electrostatics. PET-MAD's energies favour large dipoles more than r²SCAN's do, so it probably exaggerates differences between layers. The slab's free faces can set its gap. The melt's height is fixed by an assumed volume for each oxide, which the added thickness mostly repeats.", "note": "This is one small glass. Its step scatters from glass to glass by 0.6 to 1.2 V, depending on the layer, so only the mean of many is a prediction. A state's shares are as the DFT code divides it among the atoms, and another division would give other shares.", "zero_of_the_shifts": "The blank only adds HfO₂ to HfO₂, which should shift nothing, yet its vacuum step lies 0.26 ± 0.05 V from that of the stack with no layer, for an unknown cause. So the zero of these shifts is unsure by about that much, and those from the blank were mostly more negative than the measured ones.", "threshold_shift_of_all_cells_V": {"mean": -0.292, "standard_error": 0.065, "cells": 128, "mean_from_the_stack_with_no_layer": -0.027}, "r2SCAN": {"vacuum_step_hafnia_less_silica_eV": -1.311, "slab_gap_eV": 3.55, "highest_filled_state_shares": {"O": 0.95, "Si": 0.0, "Hf": 0.04, "Ta": 0.0, "Nb": 0.0}, "lowest_empty_state_shares": {"O": 0.37, "Si": 0.0, "Hf": 0.08, "Ta": 0.02, "Nb": 0.53}, "threshold_shift_V": 0.313, "largest_force_left_eV_per_angstrom": 0.082, "dopants": {"Nb": {"effective_coordination_number": 5.18, "oxygen_bond_angstrom": 1.956, "share_of_its_oxygens_on_Si": 0.14, "share_of_its_oxygens_on_Hf": 0.79}, "Ta": {"effective_coordination_number": 4.83, "oxygen_bond_angstrom": 1.912, "share_of_its_oxygens_on_Si": 0.44, "share_of_its_oxygens_on_Hf": 0.33}}, "Si_O_Si_bridges": 43, "oxygens_on_one_Si": 10, "O_O_bonds": 0}, "structure_from_the_learned_potentials": {"cell_angstrom": [10.5, 10.5, 30.0], "elements": "O O Si Si Si Si O Si O O O Si O O O O O O O O Si Si Si Si O O O O O O O Si O O O O O O Si O Si O O O Si Si Si Si O O Si Si Si O O O Si O O O O O O Si Si Si O O O O O O Hf O O O Hf O Hf O O Hf Hf O Hf O O O O Hf O Hf Hf O O O O O O O O O O O O O O O O Hf O O Hf Hf O Hf O O O O Hf Hf Hf O Hf Hf Hf Hf O O O O O O Hf O O O O Hf Hf O O Hf O O Ta O O O Ta O Nb O O O Nb Nb O O O Nb O O O O O O Nb O Nb O", "tags": "0100001111100111010100100100001000100110110110111110111110110001001100001121112222212221222111221122212121111112122221121212122112112221121121211111111111111111111111111111", "positions_angstrom": [[1.488, 1.186, 7.02], [3.272, 1.439, 9.771], [5.208, 3.607, 6.364], [2.001, 6.512, 8.584], [0.108, 1.765, 7.714], [2.524, 10.424, 6.794], [2.756, 1.941, 16.151], [7.404, 2.465, 10.695], [3.194, 3.727, 11.786], [0.907, 7.99, 11.853], [8.8, 3.155, 11.183], [10.142, 4.735, 8.014], [2.964, 9.984, 8.312], [9.524, 9.496, 10.53], [4.8, 9.944, 10.427], [7.105, 9.391, 11.197], [0.076, 7.246, 5.22], [9.68, 6.185, 14.824], [6.92, 10.474, 6.232], [3.459, 8.659, 12.108], [5.449, 0.636, 6.566], [6.545, 5.991, 6.505], [4.057, 5.048, 11.678], [3.738, 6.014, 6.228], [5.057, 3.62, 7.98], [6.601, 3.512, 9.783], [7.717, 6.801, 5.749], [5.443, 2.107, 5.887], [2.614, 6.814, 5.396], [1.752, 9.341, 5.862], [2.407, 7.234, 9.946], [5.653, 4.68, 9.043], [9.348, 0.839, 7.205], [1.266, 7.563, 7.588], [7.55, 6.395, 13.447], [9.539, 5.99, 7.193], [3.376, 6.123, 7.813], [1.506, 10.173, 10.525], [8.913, 4.747, 10.913], [9.103, 8.836, 6.335], [0.37, 9.455, 11.401], [0.51, 1.768, 9.292], [10.342, 3.314, 7.234], [6.675, 2.304, 12.154], [7.461, 2.611, 13.553], [9.23, 7.217, 6.149], [2.373, 2.77, 12.774], [6.564, 6.008, 12.236], [4.605, 5.229, 10.145], [9.272, 4.77, 9.363], [1.732, 1.261, 10.271], [4.172, 0.146, 9.191], [2.444, 7.538, 11.54], [9.741, 5.392, 12.169], [7.491, 5.553, 11.004], [0.238, 10.309, 12.779], [8.933, 5.482, 13.616], [7.96, 9.428, 8.429], [1.478, 1.954, 11.714], [7.78, 1.068, 9.978], [6.523, 4.466, 5.938], [3.907, 4.44, 5.8], [3.986, 0.092, 6.046], [8.05, 9.952, 10.006], [1.427, 7.761, 5.972], [8.323, 10.082, 7.003], [3.587, 1.957, 13.537], [3.017, 6.176, 12.195], [5.176, 6.732, 6.038], [1.083, 5.178, 8.624], [6.45, 5.825, 8.156], [5.37, 0.556, 8.185], [5.942, 3.532, 18.737], [9.299, 5.382, 21.177], [7.492, 4.141, 22.958], [4.131, 7.491, 15.858], [9.468, 9.415, 19.328], [4.532, 0.333, 15.636], [7.493, 7.922, 24.337], [0.498, 6.675, 22.755], [3.993, 4.147, 22.967], [5.744, 5.258, 23.241], [3.991, 7.925, 24.342], [0.832, 8.425, 19.966], [5.743, 0.014, 23.249], [0.493, 4.146, 22.967], [9.243, 1.376, 24.729], [5.725, 5.422, 21.175], [2.242, 1.381, 24.737], [3.993, 2.677, 24.361], [5.743, 1.378, 24.727], [2.274, 9.715, 19.598], [7.503, 6.261, 20.614], [9.789, 3.612, 16.694], [2.243, 9.073, 24.774], [2.243, 3.826, 24.78], [8.311, 3.968, 13.812], [3.752, 8.423, 20.181], [9.239, 3.821, 24.779], [0.496, 9.4, 22.957], [3.985, 1.428, 22.774], [6.037, 0.012, 21.177], [2.241, 6.631, 24.72], [2.768, 2.126, 18.717], [7.491, 1.423, 22.772], [5.497, 5.073, 17.518], [5.684, 7.246, 11.717], [6.067, 7.429, 19.729], [5.399, 4.945, 12.622], [3.856, 5.639, 16.729], [7.632, 4.723, 19.234], [3.981, 6.676, 22.756], [8.822, 7.574, 16.121], [0.495, 7.923, 24.342], [5.745, 9.069, 24.769], [2.243, 0.019, 23.255], [7.493, 9.396, 22.951], [2.196, 5.693, 20.98], [9.58, 8.719, 17.507], [3.991, 9.4, 22.957], [5.676, 9.374, 19.557], [0.493, 2.676, 24.361], [3.753, 2.046, 20.687], [9.244, 6.626, 24.709], [2.098, 4.199, 19.133], [9.243, 5.257, 23.241], [2.242, 5.263, 23.246], [4.104, 6.431, 20.414], [1.917, 2.988, 20.965], [5.746, 3.823, 24.78], [3.223, 6.107, 18.609], [2.216, 0.466, 21.157], [5.741, 6.629, 24.708], [0.495, 1.428, 22.774], [7.493, 2.674, 24.357], [4.205, 0.403, 19.454], [5.165, 2.31, 17.283], [9.242, 9.066, 24.767], [0.248, 3.124, 19.114], [0.303, 6.635, 20.663], [9.244, 0.013, 23.25], [5.202, 9.626, 17.588], [7.491, 6.67, 22.753], [1.084, 3.037, 15.858], [2.489, 9.94, 17.635], [4.109, 4.186, 15.253], [5.28, 8.952, 15.751], [7.618, 2.243, 18.855], [2.115, 4.4, 17.036], [0.396, 5.56, 18.955], [5.366, 9.037, 12.0], [0.423, 0.438, 19.28], [9.817, 0.234, 14.324], [7.562, 10.18, 19.242], [8.849, 6.021, 17.412], [6.904, 8.121, 16.061], [7.541, 1.373, 20.515], [9.375, 4.486, 18.269], [4.086, 3.97, 19.753], [9.109, 2.551, 20.968], [5.632, 9.328, 13.839], [3.728, 0.836, 17.493], [6.342, 2.492, 14.698], [9.24, 0.154, 21.119], [8.439, 1.338, 13.776], [1.415, 3.378, 13.943], [5.841, 2.449, 20.588], [0.259, 1.166, 15.582], [0.302, 1.828, 20.636], [9.204, 9.124, 14.822], [4.519, 2.407, 15.124], [8.93, 7.702, 20.263]]}, "structure_after_r2SCAN": {"cell_angstrom": [10.5, 10.5, 30.0], "elements": "O O Si Si Si Si O Si O O O Si O O O O O O O O Si Si Si Si O O O O O O O Si O O O O O O Si O Si O O O Si Si Si Si O O Si Si Si O O O Si O O O O O O Si Si Si O O O O O O Hf O O O Hf O Hf O O Hf Hf O Hf O O O O Hf O Hf Hf O O O O O O O O O O O O O O O O Hf O O Hf Hf O Hf O O O O Hf Hf Hf O Hf Hf Hf Hf O O O O O O Hf O O O O Hf Hf O O Hf O O Ta O O O Ta O Nb O O O Nb Nb O O O Nb O O O O O O Nb O Nb O", "tags": "0100001111100111010100100100001000100110110110111110111110110001001100001121112222212221222111221122212121111112122221121212122112112221121121211111111111111111111111111111", "positions_angstrom": [[1.488, 1.186, 7.02], [3.264, 1.421, 9.789], [5.208, 3.607, 6.364], [2.001, 6.512, 8.584], [0.108, 1.765, 7.714], [2.524, 10.424, 6.794], [2.535, 1.588, 16.134], [7.369, 2.413, 10.674], [3.226, 3.619, 11.902], [0.9, 7.931, 11.835], [8.779, 3.066, 11.142], [10.142, 4.735, 8.014], [2.964, 9.984, 8.312], [9.517, 9.446, 10.504], [4.776, 9.876, 10.407], [7.098, 9.359, 11.197], [0.076, 7.246, 5.22], [9.688, 5.821, 14.906], [6.92, 10.474, 6.232], [3.466, 8.568, 12.11], [5.449, 0.636, 6.566], [6.545, 5.991, 6.505], [4.045, 4.956, 11.697], [3.738, 6.014, 6.228], [5.057, 3.62, 7.98], [6.595, 3.501, 9.782], [7.717, 6.801, 5.749], [5.443, 2.107, 5.887], [2.614, 6.814, 5.396], [1.752, 9.341, 5.862], [2.424, 7.231, 9.933], [5.653, 4.68, 9.043], [9.348, 0.839, 7.205], [1.266, 7.563, 7.588], [7.571, 6.147, 13.552], [9.539, 5.99, 7.193], [3.376, 6.123, 7.813], [1.498, 10.131, 10.532], [8.916, 4.659, 10.923], [9.103, 8.836, 6.335], [0.356, 9.397, 11.387], [0.5, 1.737, 9.288], [10.342, 3.314, 7.234], [6.632, 2.195, 12.119], [7.351, 2.366, 13.575], [9.23, 7.217, 6.149], [2.34, 2.635, 12.81], [6.583, 5.921, 12.294], [4.591, 5.173, 10.164], [9.282, 4.756, 9.375], [1.716, 1.218, 10.265], [4.172, 0.146, 9.191], [2.437, 7.472, 11.531], [9.742, 5.199, 12.227], [7.513, 5.495, 11.054], [0.153, 10.219, 12.775], [8.933, 5.18, 13.667], [7.96, 9.428, 8.429], [1.436, 1.914, 11.693], [7.75, 1.027, 9.946], [6.523, 4.466, 5.938], [3.907, 4.44, 5.8], [3.986, 0.092, 6.046], [8.041, 9.921, 10.004], [1.427, 7.761, 5.972], [8.323, 10.082, 7.003], [3.473, 1.712, 13.562], [2.976, 6.083, 12.154], [5.176, 6.732, 6.038], [1.083, 5.178, 8.624], [6.45, 5.825, 8.156], [5.37, 0.556, 8.185], [5.662, 3.103, 18.809], [9.017, 4.924, 21.182], [7.196, 3.654, 22.963], [4.017, 7.125, 15.862], [9.183, 8.948, 19.343], [4.304, -0.002, 15.64], [7.197, 7.435, 24.342], [0.201, 6.189, 22.761], [3.696, 3.66, 22.973], [5.447, 4.771, 23.247], [3.695, 7.438, 24.348], [0.545, 7.991, 19.997], [5.447, -0.473, 23.255], [0.196, 3.659, 22.973], [8.946, 0.889, 24.735], [5.449, 4.935, 21.165], [1.945, 0.894, 24.742], [3.696, 2.19, 24.366], [5.447, 0.891, 24.733], [1.979, 9.276, 19.579], [7.22, 5.789, 20.618], [9.604, 3.274, 16.68], [1.947, 8.586, 24.779], [1.946, 3.339, 24.786], [8.285, 3.672, 13.827], [3.456, 7.989, 20.18], [8.943, 3.335, 24.784], [0.199, 8.913, 22.963], [3.689, 0.941, 22.78], [5.711, -0.467, 21.184], [1.945, 6.144, 24.726], [2.473, 1.694, 18.707], [7.195, 0.937, 22.777], [5.23, 4.692, 17.633], [5.755, 7.194, 11.781], [5.769, 6.985, 19.78], [5.386, 4.885, 12.638], [3.638, 5.295, 16.794], [7.392, 4.253, 19.225], [3.684, 6.189, 22.762], [8.671, 7.224, 16.082], [0.198, 7.436, 24.347], [5.448, 8.582, 24.774], [1.946, -0.468, 23.26], [7.196, 8.909, 22.956], [1.901, 5.228, 20.993], [9.403, 8.301, 17.511], [3.695, 8.914, 22.963], [5.36, 8.919, 19.557], [0.196, 2.19, 24.367], [3.461, 1.578, 20.711], [8.948, 6.139, 24.714], [1.815, 3.772, 19.166], [8.946, 4.77, 23.246], [1.946, 4.776, 23.251], [3.826, 5.999, 20.449], [1.632, 2.518, 20.993], [5.45, 3.336, 24.785], [2.947, 5.707, 18.658], [1.927, -0.006, 21.157], [5.445, 6.142, 24.713], [0.198, 0.941, 22.78], [7.196, 2.188, 24.363], [3.9, -0.038, 19.444], [4.911, 1.926, 17.309], [8.945, 8.58, 24.772], [-0.047, 2.727, 19.154], [0.014, 6.193, 20.678], [8.948, -0.474, 23.256], [4.959, 9.243, 17.581], [7.195, 6.183, 22.759], [0.924, 2.744, 15.831], [2.216, 9.53, 17.602], [3.922, 3.842, 15.338], [5.116, 8.629, 15.741], [7.275, 1.726, 18.886], [1.903, 4.028, 17.08], [0.138, 5.182, 18.934], [5.362, 8.976, 12.005], [0.126, 0.001, 19.28], [9.652, -0.061, 14.317], [7.269, 9.686, 19.278], [8.536, 5.654, 17.376], [6.768, 7.862, 16.039], [7.237, 0.876, 20.533], [9.132, 4.138, 18.228], [3.791, 3.508, 19.778], [8.804, 2.072, 20.988], [5.574, 9.155, 13.861], [3.432, 0.437, 17.484], [6.18, 2.281, 14.676], [8.951, -0.321, 21.123], [8.222, 1.012, 13.796], [1.336, 3.202, 13.962], [5.548, 1.994, 20.644], [0.049, 0.887, 15.575], [0.004, 1.376, 20.642], [9.154, 8.773, 14.789], [4.382, 2.079, 15.199], [8.646, 7.226, 20.247]]}, "run_times": ["melt and quench of 2 cells with the learned potential PET-MAD, 64 runs (172 atoms): 2,526 to 6,703 s each on 4 vCPUs (AMD EPYC, Intel Xeon).", "r²SCAN relaxation, 128 runs (172 atoms): 105 to 1,336 s each on 16 vCPUs (AMD EPYC, Intel Xeon).", "HSE06 single point, 4 runs (172 atoms): 536 to 884 s each on 16 vCPUs (AMD EPYC)."]}